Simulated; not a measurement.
{"formula": "K2Na2F5", "space_group": "C2/m", "property": "band gap", "method": {"name": "HSE06, without phonons or spin–orbit coupling", "program": "dft", "known_error": "We have no test on such magnets, and in our tests on 44 magnetic insulators of 3d metals HSE06 missed the measured gap by 0.7 eV on average."}, "notes": ["The least direct gap is taken within one spin.", "HSE06's band edges were sought on its k-mesh, at points where the ground state's bands lie at or near their edges, and where its own levels pointed to a narrower gap. So a place that symmetry doesn't fix is usually taken from those bands, and is only rough.", "Coordinates of k are in the reciprocal axes of the conventional cell.", "The remaining notes are on the crystal's structure and ground state.", "r²SCAN can choose the wrong magnetic order, or give one to a crystal that really has none."], "caution": "The crystal's structure or ground state is in some doubt; see the notes after the results.", "values": {"band_gap_eV": 2.63, "gap_type": "indirect, but nearly direct", "valence_top_at": "zone-boundary point k = (0, 0, 0.5)", "conduction_bottom_at": "near k = (0.5, 0, −0.29)", "least_direct_gap_eV": 2.64, "least_direct_gap_at": "zone-boundary point k = (0, 0, 0.5)", "sizes_of_the_largest_moments_within_atomic_spheres_μB": {"F": 0.58}}, "structure": {"cell": {"a": 11.268, "b": 4.866, "c": 5.786, "beta": 117.72}, "sites": [["K", "4i", 0.3862, 0, 0.1055], ["Na", "4i", 0.1361, 0, 0.4269], ["F", "2a", 0, 0, 0], ["F", "4i", 0.1189, 0, 0.7909], ["F", "4i", 0.3574, 0, 0.5877]], "relaxed_in": "r²SCAN", "starting_structure": "a calculated one from the Alexandria database"}, "ground_state": {"method": "r²SCAN", "program": "dft", "energy_above_hull_meV_per_atom": 62, "band_gap_eV": 1.21, "magnetic_order": "ferromagnetic", "kind_of_order_is_decided_in_this_method": false}, "notes_on_the_results": {"notes": ["Both edges belong to the minority spin.", "The remaining notes are on the crystal's structure and ground state.", "The magnetic order is undecided, since the lowest states are too close to rank with confidence."]}, "run_times": {"this_property": ["HSE06 single point with band energies (9 atoms, 60 k-points, bands at 7 k-points, spin-polarised): 28 s on 16 vCPUs (Intel Xeon)."]}}